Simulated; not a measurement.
{"formula": "CsAuF6", "space_group": "R-3", "property": "spin–orbit splittings at the band edges", "method": {"name": "r²SCAN with spin–orbit coupling", "program": "dft", "known_error": "In our tests on 11 semiconductors with no atom heavier than tellurium, r²SCAN's split-off energies were typically 5% under the measured ones (in Carrier and Wei, arXiv:cond-mat/0403409), while its gaps are usually too narrow, and its spin splittings have had only one test against measurement (Sakano et al., arXiv:1205.3005)."}, "notes": ["The bands, and so the gap, were made self-consistent with spin–orbit coupling, with no atom moved.", "The crystal has an inversion, which with time reversal keeps every level twofold, so no band's spins are split.", "Coordinates of k are in the reciprocal axes of the conventional cell.", "The remaining notes are on the crystal's structure and ground state.", "In our tests on compounds of Rh, Ir, Pd, Pt or Au with oxygen or a halogen, the gap in r²SCAN was typically 30 to 50% narrower than HSE06's, which may itself be too wide.", "With spin–orbit coupling a gap in r²SCAN is usually too narrow, so it needn't be nearer the real one than the gap without."], "caution": "Some of these results are doubtful; see the notes after them.", "values": {"r²SCAN_gap_without_the_coupling_eV": 2.94, "r²SCAN_gap_with_the_coupling_eV": 2.81, "valence_top_at": "zone-boundary point k = (0, 1, 0.5)", "conduction_bottom_at": "zone-boundary point k = (0.5, 0.5, 0)", "valence_spin_splitting_meV": 0, "valence_spin_splitting_coefficient_α_eV_Å": 0, "conduction_spin_splitting_meV": 0, "conduction_spin_splitting_coefficient_α_eV_Å": 0}, "structure": {"cell": {"a": 7.864, "c": 7.968}, "sites": [["Cs", "3a", 0, 0, 0], ["Au", "3b", 0, 0, 0.5], ["F", "18f", 0.0496, 0.2165, 0.6411]], "relaxed_in": "r²SCAN", "starting_structure": "a calculated one from the Materials Cloud three-dimensional crystals database, as copied in the data set Massive Atomic Diversity"}, "ground_state": {"method": "r²SCAN", "program": "dft", "energy_above_hull_meV_per_atom": 0, "magnetic_order": "none"}, "notes_on_the_results": {"notes": ["Without the coupling, the valence edge at the zone-boundary point k = (0.5, 0.5, 0) has three levels within 391 meV. With it, the second pair of levels there lies 448 meV lower than the first, and the third 675 meV lower. The closest fit to one threefold level has a split-off energy of 468 meV, with the reverse of the coupling's sign in p orbitals. That doesn't count as a value, since levels so far apart may be unrelated, and fit by chance.", "Without the coupling, the conduction edge isn't a threefold level that lies clear of the other bands, so it gets no split-off energy."]}, "run_times": {"this_property": ["r²SCAN+SOC single point with band energies (8 atoms, 81 k-points, with a search for the band edges over many further k-points): 7 s on 16 vCPUs (AMD EPYC)."]}}